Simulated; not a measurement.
{"title": "Selective deposition: binding and first reactions of BuPO₃H₂ [butylphosphonic acid] on bare Cu(111)", "notation": "A star marks what is bound to the surface.", "series": [{"series": "Selective deposition: BuPO₃H₂ [butylphosphonic acid] on each surface", "what_changes": "the surface"}, {"series": "Selective deposition: each inhibitor on bare Cu(111)", "what_changes": "the inhibitor"}], "method": {"slab": "The slab was cut from the bulk crystal, with 4 atomic layers. The lowest 2 are held at the bulk's places. Its pattern was then repeated in a wider cell. For this record DFT relaxed all but the 54 held atoms of the slab's 108 (Cu₁₀₈), in a periodic cell of 13.08 by 13.08 Å at 120° (1.48 nm²) that is 30 Å high.", "dft": "Plane-wave PAW DFT, with a cutoff of 540 eV (around which the plane waves fade out), a 3×3 mesh of k-points shifted from Γ by 0.5 and 0.5 of a step, Gaussian smearing of 0.2 eV and a dipole correction. Each gas is one molecule in a box, at the same cutoff. Structures were converged on r²SCAN+rVV10's own forces, to 0.03 eV/Å unless a doubt says otherwise, by our optimiser, in which a learned potential only chooses the next point. Each energy is then a single point with a search for lower electronic states, magnetic ones included. The values in optB88-vdW, rev-vdW-DF2 and RPBE are such single points on r²SCAN+rVV10's structures, and not those methods' own minima or saddles. RPBE has no dispersion term, so can put a state that dispersion binds, as it does a large adsorbed molecule, far too high.", "search_for_poses": "Poses of the whole molecule were proposed by the learned potential PET-MAD-S 1.6.0 and another learned potential, from 240 starts and by brief heating. DFT relaxed 6 of the lowest. The bound state is the lowest that stayed whole, of those and of the reactions' own starts, and a lower one may exist.", "search_for_reactions": "The sorts of reaction were chosen by rule, from the molecule's groups and the face's sites. Each was searched with the potential PET-MAD (PET-MAD-S 1.6, learned from r²SCAN without spin), with D3(BJ) added, from many docked starts at a few sites of each kind and from the lowest poses, by climbing from half-made bonds and by driving them. DFT followed the likeliest paths of the likeliest sorts, going by their tops and by how firmly their products are held. A product is its own path's, and a lower one may lie at another site. A saddle has a negative curvature in DFT, and was followed down on both sides. No barrier was searched for between the gas, the bound state and a path's own start. A lower path, or another reaction altogether, may exist.", "warnings": "The optimiser's points go through the program's interface for dynamics, which can warn of a trajectory's energy whenever the search jumps to an unrelated structure. A real change of electronic state at a given structure shows against its single point, and is then listed as a doubt.", "states": "All of these are r²SCAN+rVV10's, unless a key names another method. An atom's number is its place in the cell, and a bonded neighbour is any atom within about 1.3 times the sum of the covalent radii, which at a saddle can be a mere contact. Energies count from the surface before the step, with any arriving gas far away. An imaginary wavenumber is from DFT's curvature along a direction that the optimiser's model gave, so its size is a lower limit. Where a molecule has no bound empty level, its LUMO is a state of its box. A d band's centre is taken from 10 eV below the Fermi level to 5 eV above. The dipole is the whole cell's, and is positive where its positive end is on top. Lists of vibrations hold the other atoms still, and so can give a smaller imaginary one. Positions are those of the molecule and the atoms that hold it, with the vacuum along +z."}, "known_errors": ["This method's transition states missed our check against measurements: r²SCAN+rVV10 put 18 of 19, mostly of small molecules on silicon and metals, lower against the gas than experiments do, and was off by 0.38 eV on average (76% of their mean size, or 3.7 decades in a rate at 250 °C), and rev-vdW-DF2 by 0.30 eV (59%). A second check judged r²SCAN+rVV10's mean errors by pass marks that we fixed beforehand. Its measurements are mostly of small molecules, and its desorptions mostly of weakly bound ones, near 200 K. The 55 free-energy barriers to desorption from metals were 22% off, mostly too high, which passes, but is no better than guessing one value for all (rev-vdW-DF2 was 30% off, mostly too low, and misses). Without Au and Ag r²SCAN+rVV10's error is 32%, which would miss. The 31 on bare oxides and graphite were 18% off, which passes (rev-vdW-DF2 was 29% off, and misses). The 20 prefactors of desorption were 1.5 decades off, mostly too high, which only just passes, but is no better than guessing one value for all. The 16 free-energy barriers to a first reaction on metals were 26% off, mostly too low, which misses (rev-vdW-DF2 was 26% off, mostly too low, and misses). The 14 free-energy barriers to a layer's decomposition on metals were 51% off, mostly too high, which misses, and is no better than guessing one value for all (rev-vdW-DF2 was 50% off, and misses). The worst was four times too high, in a perfect layer that left its fragments no free site, and 3 more layers gave no value. The 10 chances that a precursor reacts at a collision were 4.2 decades off, too high in 8, which misses, and is no better than guessing one value for all (rev-vdW-DF2 was 4.0 decades off, too high in 8, and misses). About half of those references are our estimates from the dose that saturates a face, whereas the calculation is for its best site. The 12 chances that H₂ or CH₄ reacts at a collision with a metal were 1.6 decades off, too high in 12, which passes (rev-vdW-DF2 was 1.0 decades off, too high in 10, and passes). The 43 full layers' densities were 27% off, which misses. On metals the outcome was right for 42 of 43 molecules that react on heating, and 18 of 27 that leave whole, which misses. Another 5 of its slowest cases hadn't ended. No rate was checked for a precursor of Mo, Ru or Hf, on a native oxide, or for any precursor on a layer.", "In r²SCAN+rVV10, 39 bound states moved by 0.02 eV on average (1% of the binding), and by 0.2 eV at most. The tops of 34 fastest reactions moved by 0.11 eV (11% of the barrier): four were lower by 0.1 to 0.5 eV, and three were higher, the worst by 0.8 and 1.2 eV. Once a slower reaction's top fell by 0.5 eV, which made it the fastest. Both searches share their potentials and their rules for sites, so they can miss the same path.", "Outside the rates, energies are electronic ones, extrapolated to no smearing, with no zero-point, thermal or entropy terms and no spin–orbit coupling. They hold for this slab and coverage, and the slab's size wasn't varied for this case.", "The face is one ideal slab, without steps, defects or impurities other than any that its description names, and it carries one such molecule in each cell.", "These are calculated steps on ideal slabs, and no forecast of whether or where a film grows, even where the methods agree. A rule that we built on such steps called 22 of 50 published cases of selective deposition rightly (44%), where always saying “no selectivity” gets 25."], "binding": {"value": {"quantity": "adsorption energy, which is negative where it binds. With its sign turned it's the barrier to desorption, if none lies in the way of adsorption", "eV": {"r²SCAN+rVV10": -1.35, "optB88-vdW": -1.18, "rev-vdW-DF2": -1.03, "RPBE": 0.22}, "agreement": "The slab's 3 methods with dispersion agree on the sign, and span 0.32 eV, or 24% of r²SCAN+rVV10's value. RPBE, without dispersion, has the opposite sign to r²SCAN+rVV10."}, "relaxed_poses_above_the_lowest_in_r²SCAN+rVV10_eV": "0.00, 0.00, 0.00, 0.00, 0.00, 0.01. These are the relaxations' own energies, before any search for a lower magnetic state.", "held_by": "1 bond between its O and the face's Cu", "shortest_distances_Å": {"its O to the face's Cu": 2.03}, "states": {"the surface alone": {"bonded_neighbours_Å": {"Cu82": "9 Cu at 2.50 to 2.52"}, "bader_charges_e": {"Cu82": -0.03}, "work_function_eV": 4.94, "d_band_centres_from_the_fermi_level_eV": {"Cu82": -2.64}, "dipole_e_Å": 0.01}, "the free molecule": {"bonded_neighbours_Å": {"P113": "O114 1.47, O115 1.60, O116 1.60, C112 1.79", "O114": "P113 1.47"}, "bader_charges_e": {"P113": 3.63, "O114": -1.54}, "homo_lumo_gap_eV": {"r²SCAN+rVV10": 6.79}}, "the bound molecule": {"bonded_neighbours_Å": {"Cu82": "O114 2.03, 9 Cu at 2.54 to 2.57", "P113": "O114 1.49, O115 1.58, O116 1.58, C112 1.78", "O114": "P113 1.49, Cu82 2.03"}, "bader_charges_e": {"Cu82": 0.21, "P113": 3.63, "O114": -1.52, "sum over the atoms from the gas": -0.06}, "work_function_eV": 4.23, "dipole_e_Å": 0.59}}, "vibrations": {"method": "r²SCAN+rVV10, harmonic, with imaginary wavenumbers written as negative", "moving_atoms": "C4H11O3P", "zero_point_energy_less_the_reactants_eV": -0.01, "wavenumbers_per_cm": [3794, 3371, 3090, 3062, 3059, 3040, 3017, 2982, 2968, 2960, 2937, 1488, 1480, 1472, 1459, 1418, 1396, 1377, 1330, 1327, 1299, 1240, 1215, 1169, 1108, 1068, 1061, 1033, 1018, 1008, 933, 903, 901, 880, 773, 753, 705, 482, 469, 430, 411, 357, 291, 275, 250, 244, 198, 157, 141, 107, 98, 91, 84, 60, 31, 23, 13]}, "positions_Å": "Cu82 -1.45 5.04 12.25; C109 -6.73 5.68 15.70; C110 -5.52 6.60 15.68; C111 -4.21 5.84 15.64; C112 -3.00 6.77 15.60; P113 -1.45 5.93 15.38; O114 -1.43 4.92 14.28; O115 -0.30 7.01 15.28; O116 -1.20 5.25 16.79; H117 -6.73 5.02 14.82; H118 -6.73 5.04 16.58; H119 -7.67 6.24 15.69; H120 -5.54 7.27 16.55; H121 -5.58 7.26 14.80; H122 -4.13 5.17 16.50; H123 -4.20 5.20 14.74; H124 -3.08 7.46 14.75; H125 -2.93 7.39 16.50; H126 -0.11 7.31 14.37; H127 -0.51 4.58 16.78"}, "reactions": [{"sort": "scission of its O–H bond", "equation": "BuPO₃H₂ → O₂P(OH)Bu* + H*, by O–H scission", "reacting_bonds": {"where_the_path's_search_began": "over one Cu atom", "bonds_to_break": ["O115–H126"], "pairs_that_the_search_drew_together": ["H126–Cu84", "O115–Cu84"]}, "outcome": "One saddle was found on the path. The product has a lower form, which a learned potential found and DFT relaxed, and the way to it wasn't calculated. The reaction energy is that form's.", "values": [{"quantity": "barrier, from the bound molecule to the highest saddle", "eV": {"r²SCAN+rVV10": 0.63, "optB88-vdW": 0.73, "rev-vdW-DF2": 0.7, "RPBE": 0.91}, "agreement": "The slab's 3 methods with dispersion span 0.10 eV, or 16% of r²SCAN+rVV10's value."}, {"quantity": "energy of the highest saddle, from the reactants apart", "eV": {"r²SCAN+rVV10": -0.72, "optB88-vdW": -0.45, "rev-vdW-DF2": -0.33, "RPBE": 1.13}, "agreement": "The slab's 3 methods with dispersion agree on the sign, and span 0.39 eV, or 54% of r²SCAN+rVV10's value. RPBE, without dispersion, has the opposite sign to r²SCAN+rVV10."}, {"quantity": "reaction energy with all the products on the surface, from the reactants apart", "eV": {"r²SCAN+rVV10": -1.81, "optB88-vdW": -1.32, "rev-vdW-DF2": -1.18, "RPBE": 0.39}, "agreement": "The slab's 3 methods with dispersion agree on the sign, and span 0.63 eV, or 35% of r²SCAN+rVV10's value. RPBE, without dispersion, has the opposite sign to r²SCAN+rVV10."}], "states": [{"state": "the path's start", "is": "a minimum", "energy_eV": -1.35, "lengths_Å": {"O115–H126": 0.98, "H126–Cu84": 2.45, "O115–Cu84": 3.31}, "bonded_neighbours_Å": {"Cu84": "9 Cu at 2.47 to 2.55", "O115": "H126 0.98, P113 1.58", "H126": "O115 0.98"}, "bader_charges_e": {"Cu84": -0.1, "O115": -1.42, "H126": 0.59, "sum over the atoms from the gas": -0.05}, "work_function_eV": 4.2, "dipole_e_Å": 0.62, "other_bonds_since_the_reactants": "Cu87–O114 formed"}, {"state": "the saddle", "is": "a saddle", "energy_eV": -0.72, "lengths_Å": {"O115–H126": 1.41, "H126–Cu84": 1.9, "O115–Cu84": 3.03}, "imaginary_wavenumber_per_cm": 1171, "bonded_neighbours_Å": {"Cu84": "9 Cu at 2.48 to 2.56", "O115": "P113 1.52", "H126": "none"}, "bader_charges_e": {"Cu84": 0.02, "O115": -1.43, "H126": 0.1, "sum over the atoms from the gas": -0.53}, "work_function_eV": 4.45, "dipole_e_Å": 0.41, "other_bonds_since_the_reactants": "Cu87–O114 and Cu88–O114 formed"}, {"state": "the path's end", "is": "a minimum", "energy_eV": -1.63, "lengths_Å": {"O115–H126": 2.65, "H126–Cu84": 1.67, "O115–Cu84": 3.83}, "bonded_neighbours_Å": {"Cu84": "H126 1.67, 9 Cu at 2.48 to 2.57", "O115": "P113 1.51, Cu85 2.09", "H126": "Cu104 1.66, Cu84 1.67, Cu85 1.82"}, "bader_charges_e": {"Cu84": 0.07, "O115": -1.5, "H126": -0.29, "sum over the atoms from the gas": -0.98}, "work_function_eV": 4.43, "dipole_e_Å": 0.42, "other_bonds_since_the_reactants": "Cu85–O115, Cu85–H126, Cu87–O114, Cu88–O114 and Cu104–H126 formed"}, {"state": "the settled product", "bonded_neighbours_Å": {"Cu84": "H126 1.73, 9 Cu at 2.49 to 2.59", "O115": "P113 1.51, Cu85 2.00", "H126": "Cu82 1.72, Cu84 1.73, Cu104 1.73"}, "bader_charges_e": {"Cu84": 0.09, "O115": -1.5, "H126": -0.3}, "work_function_eV": 4.43, "dipole_e_Å": 0.42}], "vibrations_at_its_top": {"method": "r²SCAN+rVV10, harmonic, with imaginary wavenumbers written as negative", "moving_atoms": "C4H11O3P", "zero_point_energy_less_the_reactants_eV": -0.22, "wavenumbers_per_cm": [3794, 3091, 3061, 3057, 3038, 3018, 2977, 2970, 2958, 2946, 1490, 1481, 1474, 1461, 1421, 1395, 1376, 1331, 1324, 1298, 1240, 1215, 1112, 1087, 1069, 1059, 1021, 1007, 999, 906, 899, 875, 782, 765, 754, 705, 545, 485, 483, 450, 408, 311, 283, 255, 244, 174, 166, 156, 127, 116, 98, 89, 59, 36, 33, 6, -1177]}, "positions_Å": {"the saddle": "Cu84 0.70 3.80 12.14; Cu87 2.89 2.46 12.14; Cu88 5.11 3.79 12.21; C109 2.83 -1.70 15.77; C110 2.00 -0.43 15.77; C111 2.85 0.82 15.60; C112 2.00 2.09 15.54; P113 2.87 3.57 15.02; O114 3.76 3.22 13.82; O115 1.92 4.73 14.76; O116 3.80 3.91 16.27; H117 3.40 -1.79 14.84; H118 3.54 -1.71 16.59; H119 2.20 -2.59 15.85; H120 1.42 -0.35 16.70; H121 1.26 -0.47 14.95; H122 3.59 0.90 16.40; H123 3.42 0.73 14.66; H124 1.19 1.97 14.80; H125 1.52 2.31 16.50; H126 1.54 4.94 13.41; H127 4.22 4.77 16.21", "the settled product": "Cu82 -1.46 5.03 12.18; Cu84 0.68 3.77 12.15; Cu85 2.90 5.12 12.22; Cu87 2.89 2.46 12.13; Cu88 5.15 3.76 12.17; Cu104 0.68 6.31 12.16; C109 1.07 -0.89 15.87; C110 0.89 0.62 15.82; C111 2.21 1.35 15.61; C112 2.01 2.86 15.47; P113 3.41 3.76 14.81; O114 4.13 2.87 13.77; O115 3.02 5.10 14.22; O116 4.36 3.95 16.07; H117 1.73 -1.19 16.70; H118 0.12 -1.41 15.99; H119 1.53 -1.25 14.94; H120 0.40 0.98 16.73; H121 0.22 0.88 14.99; H122 2.90 1.14 16.44; H123 2.69 0.96 14.70; H124 1.19 3.06 14.76; H125 1.72 3.33 16.41; H126 -0.02 5.04 13.11; H127 5.13 4.49 15.88"}}, {"sort": "scission of one of its C–H bonds", "equation": "BuPO₃H₂ → C₄H₁₀O₃P* + H*, by C–H scission", "reacting_bonds": {"where_the_path's_search_began": "at a C bonded to one C, two H and one P, over one Cu atom", "bonds_to_break": ["C112–H124"], "pairs_that_the_search_drew_together": ["H124–Cu86", "C112–Cu86"]}, "outcome": "One saddle was found on the path. The product has a lower form, which a learned potential found and DFT relaxed, and the way to it wasn't calculated. The reaction energy is that form's.", "values": [{"quantity": "barrier, from the bound molecule to the highest saddle", "eV": {"r²SCAN+rVV10": 1.54, "optB88-vdW": 1.73, "rev-vdW-DF2": 1.62, "RPBE": 1.98}, "agreement": "The slab's 3 methods with dispersion span 0.19 eV, or 12% of r²SCAN+rVV10's value."}, {"quantity": "energy of the highest saddle, from the reactants apart", "eV": {"r²SCAN+rVV10": 0.19, "optB88-vdW": 0.55, "rev-vdW-DF2": 0.59, "RPBE": 2.2}, "agreement": "The slab's 3 methods with dispersion agree on the sign, and span 0.40 eV, or 211% of r²SCAN+rVV10's value. RPBE, without dispersion, has the same sign as r²SCAN+rVV10."}, {"quantity": "reaction energy with all the products on the surface, from the reactants apart", "eV": {"r²SCAN+rVV10": -0.74, "optB88-vdW": -0.3, "rev-vdW-DF2": -0.22, "RPBE": 1.43}, "agreement": "The slab's 3 methods with dispersion agree on the sign, and span 0.52 eV, or 70% of r²SCAN+rVV10's value. RPBE, without dispersion, has the opposite sign to r²SCAN+rVV10."}], "states": [{"state": "the saddle", "is": "a saddle", "energy_eV": 0.19, "lengths_Å": {"C112–H124": 1.69, "H124–Cu86": 1.62, "C112–Cu86": 2.31}, "imaginary_wavenumber_per_cm": 973, "bonded_neighbours_Å": {"Cu86": "H124 1.62, C112 2.31, 9 Cu at 2.52 to 2.62", "C112": "H125 1.09, C111 1.53, P113 1.77, Cu86 2.31", "H124": "Cu86 1.62, Cu103 1.85"}, "bader_charges_e": {"Cu86": 0.16, "C112": -0.9, "H124": -0.1, "sum over the atoms from the gas": -0.38}, "work_function_eV": 4.29, "dipole_e_Å": 0.55, "other_bonds_since_the_reactants": "Cu87–O114 and Cu103–H124 formed"}, {"state": "the settled product", "bonded_neighbours_Å": {"Cu86": "C112 2.05, 9 Cu at 2.49 to 2.65", "C112": "H125 1.10, C111 1.54, P113 1.75, Cu86 2.05", "H124": "Cu98 1.71, Cu83 1.73, Cu103 1.74"}, "bader_charges_e": {"Cu86": 0.14, "C112": -0.99, "H124": -0.31}, "work_function_eV": 4.4, "dipole_e_Å": 0.45}]}], "rates": {"about": "Rates are by transition-state theory, from each named method's energies on r²SCAN+rVV10's structures, with a value for each temperature. The spread is the range of the methods' logarithms. rev-vdW-DF2 and optB88-vdW are close kin, so their agreement shows little. Gases are ideal, with their translation, rigid rotation, symmetry number and spin. Calculated vibrations are r²SCAN+rVV10's harmonic ones, of the whole molecule and of the surface's light atoms that it engages. A small imaginary one counts as real, and any under 50 cm⁻¹ is raised to that. Estimated vibrations come from a rule of ours, which turns a gas's rigid motions into soft vibrations and is fitted to calculated ones, so their prefactors are only typical ones. On 919 calculated states, most of them outside that fit, it misses the free energy's thermal part by 12% on average (about 13-fold in a rate at 280 °C), and by far more with bulky ligands, so it's shifted to match a like calculated state where there is one. Every site is taken to cover 0.2 nm², to match the calculated one, to ignore its neighbours and to trap each molecule that strikes it while it's empty. Desorption follows from that by detailed balance. “At once” marks a constant over kT/h, about 10¹³ s⁻¹, where this theory fails and no spread is given. A reaction's rate is how fast an unreacted site is converted for good, if that were its only reaction. A product can fall back until its by-product leaves, or until a further step uses it up, which is assumed to take a second. Only the time that a site spends unreacted is counted, so a rate can exceed that step's. An H atom that splits off an arriving molecule on a metal is assumed not to return. The rate includes the wait for a molecule, so it can't exceed the collisions, and methods that all reach that limit may still differ on the barrier. Tunnelling, other conformers and a weakly bound molecule's free gliding are left out, so the spread isn't the whole error. These are single steps on an ideal face, and not rates of growth.", "celsius": [150, 250, 350, 450], "gas_pressure_Pa": 10, "log10_collisions_with_a_site_per_second": [4.3, 4.3, 4.3, 4.2], "the_whole_molecule": {"vibrations": "calculated", "entropy_of_adsorption_J_per_mol_K_at_250_C_and_1_bar": -201, "desorption": {"log10_prefactor_per_second_at_250_C": 18.6, "arrhenius_activation_energy_eV_at_250_C": {"r²SCAN+rVV10": 1.29, "rev-vdW-DF2": 0.97, "optB88-vdW": 1.12}, "log10_rate_constant_per_second": {"r²SCAN+rVV10": [3.2, 6.1, 8.1, 9.5], "rev-vdW-DF2": [7.0, 9.2, 10.7, 11.7], "optB88-vdW": [5.2, 7.8, 9.5, 10.7], "spread": [3.8, 3.1, 2.6, 2.2]}}, "log10_share_of_sites_taken_if_it_did_not_react": {"r²SCAN+rVV10": [0.0, -1.9, -3.9, -5.3], "rev-vdW-DF2": [-2.6, -4.9, -6.4, -7.5], "optB88-vdW": [-0.9, -3.5, -5.2, -6.5], "spread": [2.6, 3.0, 2.5, 2.2]}}, "reactions": [{"equation": "BuPO₃H₂ → O₂P(OH)Bu* + H*, by O–H scission", "note": "By r²SCAN+rVV10 at 250 °C its H could return within a second, so its rate holds only if that H is carried off.", "vibrations": "calculated", "over_its_transition_state_from_the_bound_molecule": {"log10_prefactor_per_second_at_250_C": 13.1, "arrhenius_activation_energy_eV_at_250_C": {"r²SCAN+rVV10": 0.46, "rev-vdW-DF2": 0.53, "optB88-vdW": 0.57}, "log10_rate_constant_per_second": {"r²SCAN+rVV10": [7.6, 8.7, 9.4, 9.9], "rev-vdW-DF2": [6.8, 8.0, 8.8, 9.4], "optB88-vdW": [6.4, 7.7, 8.5, 9.2], "spread": [1.2, 1.0, 0.9, 0.7]}}, "log10_reverse_rate_constant_per_second": {"r²SCAN+rVV10": [1.3, 3.6, 5.3, 6.4], "rev-vdW-DF2": [4.1, 5.9, 7.2, 8.1], "optB88-vdW": [3.8, 5.7, 7.0, 7.9], "spread": [2.8, 2.3, 1.9, 1.7]}, "log10_chance_that_a_colliding_molecule_reacts_before_it_leaves": {"r²SCAN+rVV10": [0.0, 0.0, 0.0, -0.1], "rev-vdW-DF2": [-0.4, -1.2, -1.9, -2.3], "optB88-vdW": [0.0, -0.4, -1.0, -1.5], "spread": [0.4, 1.2, 1.9, 2.2]}, "log10_rate_per_site_per_second_if_it_were_the_only_reaction": {"r²SCAN+rVV10": [4.3, 4.3, 4.2, 4.1], "rev-vdW-DF2": [3.9, 3.0, 2.4, 1.9], "optB88-vdW": [4.3, 3.9, 3.3, 2.7], "spread": [0.4, 1.3, 1.8, 2.2]}}, {"equation": "BuPO₃H₂ → C₄H₁₀O₃P* + H*, by C–H scission", "note": "By r²SCAN+rVV10 at 150 °C its H could return within a second, so its rate holds only if that H is carried off.", "vibrations": "calculated and estimated", "over_its_transition_state_from_the_bound_molecule": {"log10_prefactor_per_second_at_250_C": 13.1, "log10_rate_constant_per_second": {"r²SCAN+rVV10": [-3.2, -0.1, 2.0, 3.6], "rev-vdW-DF2": [-4.2, -0.9, 1.4, 3.0], "optB88-vdW": [-5.5, -1.9, 0.5, 2.3], "spread": [2.3, 1.8, 1.5, 1.3]}}, "log10_rate_per_site_per_second_if_it_were_the_only_reaction": {"r²SCAN+rVV10": [-3.2, -2.0, -1.8, -1.7], "rev-vdW-DF2": [-6.8, -5.8, -5.1, -4.5], "optB88-vdW": [-6.4, -5.4, -4.7, -4.2], "spread": [3.6, 3.8, 3.3, 2.8]}}]}, "run_times": ["placing of the adsorbate's starts, by geometry alone: 3 s on 4 vCPUs (AMD EPYC).", "relaxations with a learned potential, and not DFT, 2 runs (127 atoms): 4 to 35 s each on one shared H100.", "anneals by molecular dynamics, and relaxations with a learned potential, and not DFT, 3 runs (127 atoms): 45 to 67 s each on one shared H100.", "search for poses with the learned potential PET-MAD-S 1.6.0 and D3 (127 atoms): 1,426 s on 16 vCPUs (AMD EPYC).", "r²SCAN+rVV10 relaxation, with the learned potential PET-MAD choosing the steps, 9 runs (108 to 127 atoms): 88 to 653 s each on 32 vCPUs (AMD EPYC, Intel Xeon).", "r²SCAN+rVV10 single point, with a search for lower electronic states, 10 runs (108 to 127 atoms): 611 to 1,136 s each on 32 vCPUs (AMD EPYC).", "r²SCAN+rVV10 relaxation of a molecule in the DFT code, with the learned potential PET-MAD choosing the steps (19 atoms): 27 s on 8 vCPUs (AMD EPYC).", "r²SCAN+rVV10 single point of a molecule in the DFT code, with a search for lower electronic states (19 atoms): 38 s on 8 vCPUs (AMD EPYC).", "search for the step's paths with the learned potential PET-MAD and D3(BJ), 2 runs (127 atoms): 3,512 to 3,815 s each on 16 vCPUs (AMD EPYC).", "r²SCAN+rVV10 search for saddles and their ends in the DFT code, with the learned potential PET-MAD choosing the steps, 2 runs (127 atoms): 3,764 to 4,567 s each on 32 vCPUs (AMD EPYC).", "rev-vdW-DF2 single point, with a search for lower electronic states, 4 runs (108 to 127 atoms): 302 to 555 s each on 32 vCPUs (AMD EPYC).", "optB88-vdW single point, with a search for lower electronic states, 4 runs (108 to 127 atoms): 494 to 674 s each on 32 vCPUs (AMD EPYC, Intel Xeon).", "RPBE single point, with a search for lower electronic states, 4 runs (108 to 127 atoms): 303 to 1,307 s each on 32 vCPUs (AMD EPYC, Intel Xeon).", "rev-vdW-DF2 single point of a molecule in the DFT code, with a search for lower electronic states (19 atoms): 21 s on 8 vCPUs (AMD EPYC).", "optB88-vdW single point of a molecule in the DFT code, with a search for lower electronic states (19 atoms): 32 s on 8 vCPUs (AMD EPYC).", "RPBE single point of a molecule in the DFT code, with a search for lower electronic states (19 atoms): 16 s on 8 vCPUs (AMD EPYC).", "rev-vdW-DF2 single points on 3 structures in the DFT code, with a search for lower electronic states, 2 runs (127 atoms): 1,282 to 1,768 s each on 32 vCPUs (AMD EPYC).", "optB88-vdW single points on 3 structures in the DFT code, with a search for lower electronic states, 2 runs (127 atoms): 1,257 to 1,282 s each on 32 vCPUs (AMD EPYC).", "RPBE single points on 3 structures in the DFT code, with a search for lower electronic states, 2 runs (127 atoms): 1,181 to 1,182 s each on 32 vCPUs (AMD EPYC).", "r²SCAN+rVV10 force constants by finite differences in the DFT code, 6 runs (127 atoms): 2,744 to 4,466 s each on 32 vCPUs (AMD EPYC).", "r²SCAN+rVV10 force constants by finite differences in the DFT code (19 atoms): 606 s on 8 vCPUs (AMD EPYC)."]}